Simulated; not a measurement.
{"formula": "InPO4·2H2O", "space_group": "P2_1/c", "property": "lattice thermal conductivity", "of": {"temperature_K": 300}, "method": {"name": "the phonons' Boltzmann equation with three-phonon, four-phonon and isotope scattering, and wave-like tunnelling between branches, on forces from r²SCAN", "program": "The DFT code, and phono3py 4.13, with our own scripts for the force constants, the four-phonon rates and the isotopes' scattering", "known_error": "In our test of r²SCAN near 300 K on 44 crystals that are bonded in three dimensions, it lay typically 13% above single crystals' measured values and 50% above polycrystals', and one in ten was off by a factor of 2. None of those was a metal or a magnet, or held hydrogen. Our first tests had four-phonon rates from the quartic constants alone. With this record's method, on r²SCAN's or r²SCAN+rVV10's forces from the DFT code, 68 crystals' conductivities near 300 K lay a median of 12% above their measured values, and missed them by a factor of 1.3 on average. Most of those have no molecular ion."}, "notes": ["The conductivity is a mean over directions, for the perfect lattice as it is at 0 K, whether or not that survives to this temperature.", "The force constants were fitted to the forces in 70 randomly displaced supercells, with Born charges found by perturbation theory with r²SCAN.", "The strongest bonds set the cubic forces' share, which says little of a loosely held atom.", "The carriers' medians are weighted by the heat that each mode carries, and that of the free path needn't be the product of the other two. These medians follow whichever modes still carry the heat, so more scattering can raise them.", "Branches are counted from the lowest at each wavevector.", "The phonons' mesh has 63 wavevectors, and a listed mode's share of the heat is that of all its equivalent wavevectors together. The modes nearest Γ also stand for the longer waves that the mesh misses, so their shares, and those of the lowest frequencies, depend on the mesh.", "Tunnelling between branches is in the conductivity, and is left out of the shares of the heat and of the medians.", "Hydrogen's zero-point motion is large, and its effect on the force constants is left out. In our test, r²SCAN gave LiH 1.5 times its measured conductivity, and NaH 3 times a pressed pellet's.", "An element's sites are numbered in the order in which the structure lists them.", "Wavevectors q are in the reciprocal axes of the conventional cell.", "The remaining notes are on the crystal's structure and ground state.", "The gap in r²SCAN is typically 20 to 30% too narrow, by our tests."], "caution": "The crystal's structure or ground state is in some doubt; see the notes after the results.", "values": {"conductivity_W_per_m_K": 2.3, "conductivity_by_axis_W_per_m_K": {"a": 2.3, "b": 2.2, "c": 2.2}, "principal_conductivities_W_per_m_K": [2.2, 2.2, 2.4], "isotopically_pure_conductivity_W_per_m_K": 2.3, "conductivity_in_100_nm_grains_W_per_m_K": 1.9, "conductivity_by_axis_within_one_100_nm_grain_W_per_m_K": {"a": 1.9, "b": 1.8, "c": 1.9}, "frequency_below_which_heat_is_carried_in_100_nm_grains_cm-1": {"50%": 58, "90%": 116}, "percent_of_heat_by_the_lowest_three_branches_in_100_nm_grains": 56, "lattice_thermal_diffusivity_mm2_per_s": 1.0, "isochoric_heat_capacity_MJ_per_m3_K": 2.18, "heat_carriers": {"median_free_path_nm": 22, "median_speed_km_per_s": 2.7, "median_lifetime_ps": 7.5, "percent_of_heat_capacity_that_carries_half_the_heat": 0.81}, "frequency_below_which_heat_is_carried_cm-1": {"50%": 56, "90%": 107}, "percent_of_heat_by_frequency_cm-1": {"0 to 40": 20, "40 to 60": 46, "60 to 80": 14, "80 to 100": 8, "100 to 120": 4, "120 to 140": 2, "140 to 160": 1, "over 160": 5}, "percent_of_heat_by_branch": {"1": 24, "2": 28, "3": 7, "4": 14, "5": 4, "6": 6, "7 to 144": 16}, "modes_that_carry_the_most_heat": [{"branch": 4, "at": "q = (1/7, 0, 0)", "equivalent_wavevectors": 2, "frequency_cm-1": 58, "speed_km_per_s": 4.9, "lifetime_ps": 11, "percent_of_heat": 6.1}, {"branch": 2, "at": "q = (1/7, 1/3, 0)", "equivalent_wavevectors": 4, "frequency_cm-1": 43, "speed_km_per_s": 2.9, "lifetime_ps": 12, "percent_of_heat": 4.5}, {"branch": 2, "at": "q = (1/7, 1/3, −1/3)", "equivalent_wavevectors": 4, "frequency_cm-1": 50, "speed_km_per_s": 3.5, "lifetime_ps": 7.5, "percent_of_heat": 4.2}, {"branch": 2, "at": "q = (0, 1/3, 0)", "equivalent_wavevectors": 2, "frequency_cm-1": 38, "speed_km_per_s": 3.3, "lifetime_ps": 13, "percent_of_heat": 4.0}, {"branch": 4, "at": "q = (0, 1/3, 0)", "equivalent_wavevectors": 2, "frequency_cm-1": 58, "speed_km_per_s": 3.8, "lifetime_ps": 9.4, "percent_of_heat": 3.9}, {"branch": 2, "at": "q = (0, 1/3, 1/3)", "equivalent_wavevectors": 4, "frequency_cm-1": 56, "speed_km_per_s": 3.2, "lifetime_ps": 7.9, "percent_of_heat": 3.6}, {"branch": 1, "at": "q = (1/7, 0, −1/3)", "equivalent_wavevectors": 2, "frequency_cm-1": 37, "speed_km_per_s": 3.3, "lifetime_ps": 12, "percent_of_heat": 3.6}, {"branch": 1, "at": "q = (0, 1/3, 1/3)", "equivalent_wavevectors": 4, "frequency_cm-1": 49, "speed_km_per_s": 2.9, "lifetime_ps": 8.5, "percent_of_heat": 3.4}], "heat_capacity_weighted_anharmonic_linewidth_percent_of_frequency": 3.6, "cubic_forces_at_classical_thermal_displacements_percent_of_harmonic": 16, "four_phonon_percent_of_heat_carrying_phonons_scattering": 12, "tunnelling_percent_of_conductivity": 17}, "structure": {"cell": {"a": 5.385, "b": 10.391, "c": 10.084, "beta": 118.81}, "sites": [["In", "4e", 0.1229, 0.1714, 0.2111], ["H", "4e", 0.0869, 0.0394, 0.7419], ["H", "4e", 0.3751, 0.1546, 0.5288], ["H", "4e", 0.3589, 0.5466, 0.2891], ["H", "4e", 0.4035, 0.6857, 0.0258], ["P", "4e", 0.2676, 0.6431, 0.6742], ["O", "4e", 0.06, 0.6666, 0.7362], ["O", "4e", 0.161, 0.7091, 0.5193], ["O", "4e", 0.1506, 0.5501, 0.2402], ["O", "4e", 0.2961, 0.4966, 0.66], ["O", "4e", 0.42, 0.1377, 0.447], ["O", "4e", 0.4413, 0.2011, 0.7146]], "relaxed_in": "r²SCAN", "starting_structure": "a measured one from the Crystallography Open Database"}, "ground_state": {"method": "r²SCAN", "program": "dft", "energy_above_hull_meV_per_atom": 0, "magnetic_order": "none"}, "notes_on_the_results": {"notes": ["The isotopes' scattering is by Tamura's formula, with each atom's density of modes from our own sum over 6,944 wavevectors, in place of phono3py's widths.", "The four-phonon rates are our own sum of the golden rule. Beside the quartic constants, their amplitude has the cubic ones in second order, which cancel much of the quartic term where stiff bonds swing.", "Resonances, which the three-phonon rates already count, are subtracted from the four-phonon ones, and a rate that then falls below zero is set to zero.", "The direction of the lowest principal value lies along b.", "The mean conductivity may not be converged, since in the relaxation-time approximation it changes by 17% between a coarser mesh of phonons and this one.", "The values by direction may not be converged either, since the mesh of phonons has only 63 wavevectors.", "The value along a is rough, since in the relaxation-time approximation it changes by 55% between a coarser mesh of phonons and this one.", "The conductivity would be 12% higher without four-phonon scattering, and unchanged in the relaxation-time approximation.", "Our own correction for the longest sound waves, which phono3py's mesh samples poorly, gives 20% of the conductivity.", "The grains' walls are taken to scatter every phonon. The conductivity in grains includes 0.39 W/(m K) of tunnelling, which was calculated again with the walls' scattering added to the modes' widths. The values by axis within one grain include tunnelling.", "Tunnelling isn't calculated again for the mean values without four-phonon scattering and with one isotope of each element, but is held at 0.39 W/(m K).", "By the fitted force constants, the lowest optical mode at Γ is 41 cm⁻¹, with 52% of its kinetic energy on In and 41% on O (10% on O3); and the lowest mode of the waves that double the cell, at q = (0, 1/2, 0), is 34 cm⁻¹, with 48% of its kinetic energy on In and 40% on O. Under 40 cm⁻¹ the fit can be off by tens of cm⁻¹, and can hide a weak instability. A mode can be low because its atoms are heavy, so these shares needn't show which atom is held most loosely.", "A separate calculation of its harmonic spectrum, by frozen waves, found no imaginary mode at its own wavevectors.", "The remaining notes are on the crystal's structure and ground state.", "The crystal's relaxation moved far from the starting structure."]}, "run_times": {"this_property": ["Drawing of randomly displaced supercells: 7 s on 4 vCPUs (Intel Xeon).", "r²SCAN single point, 74 runs: from 9 s (144 atoms, 2 k-points) to 33 s (240 atoms, 4 k-points) on 16 vCPUs (AMD EPYC), summing to 21 min.", "r²SCAN DFPT permittivity and Born charges with their ground state (48 atoms, 24 k-points, further k-points of its own for the field's response): 28 s on 16 vCPUs (AMD EPYC).", "phono3py and our own script, phonon Boltzmann transport with three-phonon scattering and randomly sampled four-phonon processes, after a fit of force constants to given forces (48 atoms, 63 three-phonon q-points): 54 min on 16 vCPUs (AMD EPYC).", "Together these used 20 vCPU-hours."]}}